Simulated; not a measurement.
{"formula": "CoPt6Zn", "space_group": "P4/mmm", "property": "Bader charges", "method": {"name": "r²SCAN, with Bader's analysis of the density", "program": "our DFT code", "known_error": "In our tests on over 100 crystals, our DFT code's and VASP's mean charges of an element differed by 0.01 e in the median, and by about 0.3 e at most, in perchlorates, where our DFT code's match a calculation with all the electrons."}, "notes": ["Sites are numbered by element in the order of the structure's list, and are given only where an element's atoms differ by 0.05 e or more.", "A Bader charge is not an oxidation state: in a salt it's usually smaller, and in an alloy it also counts how the atoms share the space.", "Our own script averages the atoms' charges, and gives any maximum of the density on a bond between two like atoms of a non-metal or metalloid to those atoms.", "Electrons between the atoms, as in an electride, count as an atom's unless the density has a maximum there.", "The values leave out spin–orbit coupling.", "The remaining notes are on the crystal's structure and ground state.", "r²SCAN can give a metal moments that are too large, or that the real one lacks, and can choose the wrong order."], "caution": "The crystal's structure or ground state is in some doubt; see the notes after the results.", "structure": {"cell": {"a": 3.878, "c": 7.775}, "sites": [["Co", "1a", 0, 0, 0], ["Pt", "1c", 0.5, 0.5, 0], ["Pt", "1d", 0.5, 0.5, 0.5], ["Pt", "4i", 0, 0.5, 0.2468], ["Zn", "1b", 0, 0, 0.5]], "relaxed_in": "r²SCAN", "starting_structure": "a calculated one from the Alexandria database"}, "values": {"mean_charges_e": {"Co": 0.8, "Pt": -0.27, "Zn": 0.8}, "charges_of_unlike_sites_e": {"Pt1": -0.23, "Pt2": -0.29, "Pt3": -0.27}, "mean_basin_volumes_Å3": {"Co": 9.7, "Pt": 16.2, "Zn": 9.8}}, "ground_state": {"method": "r²SCAN", "program": "our DFT code", "energy_above_hull_meV_per_atom": 0, "magnetic_order": "ferromagnetic", "kind_of_order_is_decided_in_this_method": false}, "notes_on_the_results": {"notes": ["The remaining notes are on the crystal's structure and ground state.", "The magnetic order is undecided, since the lowest states are too close to rank with confidence."]}, "run_times": {"this_property": ["Our DFT code, r²SCAN single point with Bader charges (8 atoms, 784 k-points, spin-polarised): 3.2 min on 4 vCPUs (Intel Xeon)."]}}